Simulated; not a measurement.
{"formula": "SrAu2O4", "space_group": "I4_1/a", "property": "point defect", "of": {"defect": "N on O's site"}, "method": {"name": "HSE06 supercell at one k-point, with the atoms held where r²SCAN left them after a search in PBEsol, and corrected for its size", "program": "VASP 6.6.1, with our DFT code for the band gap and the permittivities, and pydefect 0.10.1 for the correction", "known_error": "Only two deep acceptors' levels were checked, which were 0.06 and 0.13 eV deeper than measured."}, "notes": ["Charges from +1 to −1 were calculated, in a supercell of 70 atoms whose images lie 10.2 Å apart. There, at one mean-value k-point, away from Γ, VASP relaxed eight defect structures with PBEsol, and then, with r²SCAN, the best at each charge that the defect held. A relaxation stops, often at its first step in the second functional, once it is predicted to gain under 4 meV more in the first or 8 meV in the second, and that gain is counted. One that runs out of steps may have up to 50 meV left. The size correction (after Kumagai and Oba) uses a static permittivity of 8.9 to 10.8 by axis.", "Only the nearest neighbours are listed, so longer bonds may be left out.", "The remaining notes are on the crystal's structure and ground state.", "In our tests on compounds of Rh, Ir, Pd, Pt or Au with oxygen or a halogen, the gap in r²SCAN was typically 30 to 50% narrower than HSE06's, which may itself be too wide.", "With spin–orbit coupling a gap in r²SCAN is usually too narrow, so it needn't be nearer the real one than the gap without."], "caution": "Some of these results are doubtful; see the notes after them.", "values": {"host_band_gap_eV": 3.25, "stable_charges": [0, -1], "transition_levels": [{"charges": "0/-1", "above_valence_band_eV": 2.56, "below_conduction_band_eV": 0.7}]}, "structure": {"origin_choice": 2, "cell": {"a": 6.213, "c": 10.188}, "sites": [["Sr", "4a", 0, 0.25, 0.125], ["Au", "8d", 0, 0, 0.5], ["O", "16f", 0.151, 0.4692, 0.3268]], "relaxed_in": "r²SCAN", "starting_structure": "a measured one from the Crystallography Open Database"}, "ground_state": {"method": "r²SCAN", "program": "our DFT code", "energy_above_hull_meV_per_atom": 0, "magnetic_order": "none"}, "notes_on_the_results": {"notes": ["VASP then ran HSE06 on three of the defect's structures and on the perfect cell, with the atoms held. Those are the states that were stable in r²SCAN or might become so, and the hybrid hasn't tested any other charge. The valence-band top is the perfect cell's highest level, moved by r²SCAN's step from its k-point to the true top, and the gap of 3.3 eV is HSE06's by our DFT code. These values leave out spin–orbit coupling, which narrows the ground state's gap by 0.11 eV.", "As the Fermi level rises through the gap, the defect's charge goes from 0 to −1. (0/−1) lies 2.56 eV above the valence-band top and 0.70 eV below the conduction-band bottom. No positive state was found to be stable in the gap (though the crossing (+1/0) lies only 0.12 eV inside the valence band).", "Counting from the valence-band top, the study from r²SCAN's energies, in the same gap, has (+1/0) at 0.50 eV; (0/−1) at 2.56 eV.", "At a charge of −1, it has 2 Au at 1.99 Å and 2 Sr at 2.59 Å, where O had 2 Au at 2.01 Å and 2 Sr at 2.61 to 2.64 Å. At a charge of 0, with one unpaired electron and 80% of the atoms' spin on one N, it has 2 Au at 1.96 Å and 2 Sr at 2.71 Å, where O had 2 Au at 2.01 Å and 2 Sr at 2.61 to 2.64 Å.", "At a charge of +1, HSE06 leaves a force of 1.1 eV/Å, net of any in the perfect cell, on an atom of a localised state that misses being stable by 0.12 eV, so that state might gain up to some tenths of an eV by relaxing.", "HSE06 often makes so wide a gap too narrow, by a few tenths of an eV or, in the widest, by over 2 eV, so levels may lie further from one edge or both than is given, and one just inside the true gap may be missed."]}, "run_times": {"this_property": ["Our DFT code, r²SCAN single point (14 atoms, 4×4×4 k-mesh): 8 s on 4 vCPUs (AMD EPYC).", "Our DFT code, HSE06 single point with band energies (14 atoms, 4×4×4 k-mesh, bands at 2 k-points): 44 s on 16 vCPUs (AMD EPYC).", "Our DFT code, r²SCAN single point with band energies (14 atoms, 5×5×5 k-mesh, bands at 4 k-points): 10 s on 4 vCPUs (AMD EPYC).", "Our DFT code, r²SCAN DFPT Γ-point phonons, permittivity and Born charges with their ground state (14 atoms, 75 k-points, further k-points of its own for the field's response): 20 s on 16 vCPUs (AMD EPYC).", "pydefect, finite-size charge corrections, 10 runs: 2 to 3 s each on 4 vCPUs (AMD EPYC), summing to 23 s.", "Its runs, timed or not, include those on the perfect crystal, and the semilocal search for the defect's structures."]}}